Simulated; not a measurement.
{"formula": "ZrO2", "space_group": "P4_2/nmc", "property": "point defect", "of": {"defect": "Rh on Zr's site"}, "method": {"name": "HSE06 supercell at one k-point, with the atoms relaxed from where r²SCAN left them after a search in PBEsol, and corrected for its size, with r²SCAN's changes of energy in a larger supercell of 144 atoms", "program": "VASP 6.6.1, with our DFT code for the band gap and the permittivities, and pydefect 0.10.1 for the correction", "known_error": "Twelve levels of V to Ni in five semiconductors, none an oxide or halide, lay 0.2 eV too near the valence band on average and up to 0.75; those tests had no larger supercell, no relaxation in the hybrid and no 4d or 5d guest. This method failed a later check on impurities of many sorts, though it would have passed without the cases in Ge. It missed 11 of 52 measured levels, and we allowed at most a fifth. With each missed one put at a band edge, it was off by 17% of the gap on average, and a guess of mid-gap by 24%. That leaves out 54 more, which it hadn't settled or hadn't been run for. Of the 33 in hosts other than Ge it missed 2, and was off by 9%, against that guess's 24%."}, "notes": ["Charges from +3 to −3 were calculated, in a supercell of 60 atoms whose images lie 9.6 Å apart. There, at one mean-value k-point, away from Γ, VASP relaxed 32 defect structures with PBEsol, and then, with r²SCAN, the best at each charge that the defect held. A relaxation stops, often at its first step in the second functional, once it is predicted to gain under 4 meV more in the first or 8 meV in the second, and that gain is counted. One that runs out of steps may have up to 50 meV left. The size correction (after Kumagai and Oba) uses a static permittivity of 18 to 75 by axis.", "Where Rh has a partly filled d or f shell, its levels are less sure, since its starting structures and spins come from semilocal functionals, and a hybrid too can misplace such a shell.", "The remaining notes are on the crystal's structure and ground state.", "The gap in r²SCAN is typically 20 to 30% too narrow, by our tests."], "caution": "Some of these results are doubtful; see the notes after them.", "structure": {"origin_choice": 2, "cell": {"a": 3.601, "c": 5.228}, "sites": [["Zr", "2a", 0.75, 0.25, 0.75], ["O", "4d", 0.25, 0.25, 0.0532]], "relaxed_in": "r²SCAN", "starting_structure": "a calculated one from the Materials Project"}, "values": {"host_band_gap_eV": 5.72, "stable_charges": [3, 2, 0, -1, -3], "further_charges_may_be_stable": true, "transition_levels": [{"charges": "+3/+2", "above_valence_band_eV": 0.73, "below_conduction_band_eV": 4.99}, {"charges": "+2/0", "above_valence_band_eV": 1.65, "below_conduction_band_eV": 4.07}, {"charges": "0/-1", "above_valence_band_eV": 2.44, "below_conduction_band_eV": 3.28}, {"charges": "-1/-3", "above_valence_band_eV": 3.63, "below_conduction_band_eV": 2.08}], "capture_of_a_carrier": {"charge_before": 0, "captures": "electron", "zero_phonon_line_eV": 3.28, "relaxation_energy_eV": 0.9, "mean_phonon_energy_meV": 78, "huang_rhys_factor": 11.6, "classical_barrier_to_nonradiative_capture_eV": 1.57, "emission_peak_if_radiative_eV": 2.38, "emission_width_at_300_K_eV": 0.66}}, "ground_state": {"method": "r²SCAN", "program": "our DFT code", "energy_above_hull_meV_per_atom": 27, "magnetic_order": "none"}, "notes_on_the_results": {"notes": ["VASP then relaxed the perfect cell and seven of the defect's structures in HSE06, on the same lattice. The perfect cell's atoms hardly moved. The valence-band top is the perfect cell's highest level, moved by r²SCAN's step from its k-point to the true top. The gap of 5.72 eV is HSE06's by our DFT code on r²SCAN's structure, plus the 0.01 eV by which relaxing widened it at the cell's k-point.", "With r²SCAN, VASP also relaxed the states that are stable or nearly so in a larger supercell, of 144 atoms whose images lie 12.7 Å apart, and corrected them likewise. That changed their energies by +0.28 eV at +3, +0.09 eV at +2, +0.07 eV at +1, +0.03 eV at 0, +0.07 eV at −1, +0.13 eV at −2 and +0.19 eV at −3. HSE06 wasn't run in that cell, and its energies at those charges are given the same changes. A still larger cell might move a level by up to as much again, either way.", "As the Fermi level rises through the gap, the defect's charge goes from +3 to +2, then 0, then −1, then −3. (+3/+2) lies 0.73 eV above the valence-band top and 4.99 eV below the conduction-band bottom. (+2/0) lies 1.65 eV above the valence-band top and 4.07 eV below the conduction-band bottom. It takes more than one electron at once (negative U), and there the charge +1 lies 0.31 eV higher. (0/−1) lies 2.44 eV above the valence-band top and 3.28 eV below the conduction-band bottom. (−1/−3) lies 3.63 eV above the valence-band top and 2.08 eV below the conduction-band bottom. It takes more than one electron at once (negative U), and there the charge −2 lies 0.28 eV higher.", "Counting from the valence-band top, the study from r²SCAN's energies, in HSE06's gap of 5.71 eV on r²SCAN's structure, has (+3/+2) at 1.10 eV; (+2/+1) at 1.42 eV; (+1/0) at 1.71 eV; (0/−1) at 2.75 eV; (−1/−3) at 3.72 eV.", "At a charge of −1, it has 6 O at 2.02 to 2.11 Å, where Zr had 8 O at 2.07 to 2.40 Å (of which 2 O are now 3.01 Å away), and lies 0.4 Å off the site. At a charge of 0, with one unpaired electron and 74% of the atoms' spin on one Rh, it has 6 O at 1.95 to 2.07 Å, where Zr had 8 O at 2.07 to 2.40 Å (of which 2 O are now 2.96 Å away), and lies 0.3 Å off the site. At a charge of −3, it has 4 O at 2.00 to 2.04 Å, where Zr had 8 O at 2.07 to 2.40 Å (of which 4 O are now 3.17 to 3.53 Å away), and lies 1.3 Å off the site. At a charge of +2, with one unpaired electron and 76% of the atoms' spin on one Rh, it has 6 O at 1.89 to 2.05 Å, where Zr had 8 O at 2.07 to 2.40 Å (of which 2 O are now 2.77 to 2.97 Å away), and lies 0.3 Å off the site, and one O atom has moved 1.3 Å off its site, and two O have formed a bond of 1.42 Å. At a charge of +3, it has 7 O at 1.95 to 2.05 Å, where Zr had 8 O at 2.07 to 2.40 Å (of which 1 O is now 2.81 Å away), and lies 0.3 Å off the site, and one O atom has moved 1.4 Å off its site, and two O have formed a bond of 1.43 Å.", "The defect's own relaxation in HSE06 gained 0.05 eV at +3, 0.10 eV at +2, 0.02 eV at +1, 0.01 eV at 0, 0.01 eV at −1, 0.02 eV at −2 and 0.02 eV at −3.", "At a charge of 0 the defect can capture an electron from the conduction-band bottom, which frees 3.28 eV. The atoms then move, by 1.5 amu^½ Å in mass-weighted distance, and give 0.90 eV to phonons, so the emission peaks at 2.38 eV. Of that relaxation, 0.36 eV is the correction for the cell's size, mostly for the ions' polarisation beyond it. The motion and its forces are only those within the cell. By the forces that set off that motion, the phonons' mean energy is 78 meV, and so the Huang–Rhys factor is 12. That makes the band 0.62 eV wide at half its height in the cold, and 0.66 eV at 300 K. The two states' parabolas cross 1.6 eV up, which is the classical barrier to capture without light. Any error in HSE06's gap passes into these energies. Stiff modes rule the phonons' mean energy, so the Huang–Rhys factor is a lower bound. This isn't the light of a transition within Rh's own d or f shells, which wasn't calculated. In our one test, HSE06 put the emission of C in GaN 0.6 eV too low.", "No charge more positive than +3 was calculated, though it may reach one, so a level may be missing. Each charge's spin was chosen at a k-point that splits degenerate levels, and in PBEsol unless another came close there, so a higher one may be the true one. Only the nearest neighbours are listed, so longer bonds may be left out.", "In r²SCAN another spin lay about as low at a charge of +2. The hybrid may not have been run with that spin, so such a charge may be more stable than it seems here.", "HSE06 often makes so wide a gap too narrow, by a few tenths of an eV or, in the widest, by over 2 eV, so levels may lie further from one edge or both than is given, and one just inside the true gap may be missed.", "The functionals r²SCAN, HSE06 and DD-RSH-CAM agree that this defect can turn positive (a donor level) or negative (an acceptor level), but not on its charges: in r²SCAN it is stable at a charge of +3, +2, +1, 0, −1 and −3; in HSE06 and DD-RSH-CAM at +3, +2, 0, −1 and −3. A level counts here however deep it is, and needn't dope the crystal. Further charges may be stable in each. Of the levels that can be compared, (+3/+2) differs most: r²SCAN, HSE06 and DD-RSH-CAM put it 19%, 13% and 14% of the way up their gaps, and differ by 6% of the gap. These results aren't independent: each hybrid starts from r²SCAN's structures and spins and tries no other charge, and r²SCAN takes HSE06's band edges.", "Across a series of dopants on Zr's site in this crystal, r²SCAN, HSE06 and DD-RSH-CAM mostly agree on the trend of the levels that all three give as values. Among 11 dopants, 37 pairs of those levels have the same charges and lie at least 5% of the gap apart in some functional, and all three put 35 of these pairs in the same order. That leaves out any level that one of them doesn't settle, on which they may agree less. On whether a dopant can turn positive, negative, both or neither anywhere in the gap, they agree for 9 of the 9 whose stable charges all three give.", "The remaining notes are on the crystal's structure and ground state.", "The crystal lies 27 meV per atom above another structure of this formula, a measured one (COD 2300296) in space group P2_1/c."]}, "run_times": {"this_property": ["Our DFT code, r²SCAN single point (6 atoms, 150 k-points): 6 s on 4 vCPUs (Intel Xeon).", "Our DFT code, HSE06 single point with band energies (6 atoms, 72 k-points, bands at 4 k-points): 11 s on 16 vCPUs (AMD EPYC).", "Our DFT code, r²SCAN single point with band energies (6 atoms, 256 k-points, bands at 4 k-points): 9 s on 4 vCPUs (Intel Xeon).", "Our DFT code, r²SCAN DFPT Γ-point phonons, permittivity and Born charges with their ground state (6 atoms, 150 k-points, further k-points of its own for the field's response): 19 s on 4 vCPUs (AMD EPYC).", "pydefect, finite-size charge corrections, 51 runs: 2 to 4 s each on 4 vCPUs, summing to 1.8 min.", "Its runs, timed or not, include those on the perfect crystal, and the semilocal search for the defect's structures."]}}